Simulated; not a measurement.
{"formula": "K3ZnH5", "space_group": "I4/mcm", "property": "Seebeck coefficient against doping and temperature", "of": {"carriers": "holes"}, "method": {"name": "Boltzmann equation at a constant relaxation time, on r²SCAN's bands with spin–orbit coupling", "program": "The DFT code and BoltzTraP2 26.3.1", "known_error": "In our only tests with gaps over 1 eV in r²SCAN, on three oxides and TiCoSb, whose gaps reach 2.2 eV, it fell short of all 14 measured coefficients, typically by a third."}, "notes": ["BoltzTraP2 interpolated the bands from 99 k-points that symmetry leaves distinct, and misses further points near the edges by about 2 meV.", "Each mass is that of one parabolic band with as many holes and the same conductivity or Seebeck coefficient.", "The values without an axis are for grains of all orientations side by side.", "While one sign of carrier conducts, the coefficient depends on how the relaxation time changes with energy, and not on its length. The second set of values has scattering in proportion to the density of states, which in doped crystals missed measurements by more, nearly always falling short, and sometimes had the wrong sign.", "The highest power factor is sought among the dopings of 10¹⁷ to 10²¹ per cm³ that give the coefficient the carriers' own sign, and leave the Fermi level within 0.5 eV of the gap.", "Doping only moves the Fermi level in the static crystal's bands, which is crude at 10²¹ per cm³. Phonon drag and polarons are left out, and whether the crystal can be so doped or so heated isn't calculated.", "The remaining notes are on the crystal's structure and ground state.", "The gap in r²SCAN is typically 20 to 30% too narrow, by our tests."], "values": {"net_doping_per_cm3": [1e+18, 1e+19, 1e+20, 1e+21], "seebeck_coefficient_microvolt_per_K": {"300 K": [599, 402, 216, 89], "600 K": [706, 508, 313, 134], "900 K": [755, 557, 359, 168]}, "seebeck_coefficient_with_scattering_by_density_of_states_microvolt_per_K": {"300 K": [523, 326, 141, 7], "600 K": [626, 428, 233, 61], "900 K": [692, 494, 297, 117]}, "seebeck_coefficient_by_axis_microvolt_per_K": {"a": {"300 K": [584, 387, 198, 52], "600 K": [677, 478, 282, 101], "900 K": [730, 532, 334, 146]}, "c": {"300 K": [611, 414, 230, 110], "600 K": [725, 527, 332, 150], "900 K": [768, 570, 372, 177]}}, "conductivity_over_relaxation_time_1e18_per_ohm_m_s": {"300 K": [0.011, 0.11, 1.1, 7.7], "600 K": [0.0075, 0.075, 0.72, 5.7], "900 K": [0.0052, 0.052, 0.51, 4.3]}, "conductivity_over_relaxation_time_by_axis_1e18_per_ohm_m_s": {"a": {"300 K": [0.008, 0.08, 0.74, 4.1], "600 K": [0.0043, 0.043, 0.41, 2.7], "900 K": [0.0026, 0.026, 0.26, 1.9]}, "c": {"300 K": [0.018, 0.18, 1.8, 15], "600 K": [0.014, 0.14, 1.4, 12], "900 K": [0.01, 0.1, 1.0, 9.0]}}, "fermi_level_below_the_valence_band_top_eV": {"300 K": [-0.12, -0.05, 0.01, 0.12], "600 K": [-0.3, -0.18, -0.06, 0.08], "900 K": [-0.52, -0.34, -0.16, 0.03]}, "conductivity_mass_in_electron_masses": {"300 K": [2.5, 2.5, 2.6, 3.7], "600 K": [3.8, 3.8, 3.9, 5.0], "900 K": [5.4, 5.4, 5.5, 6.6]}, "seebeck_mass_in_electron_masses": {"300 K": [2.3, 2.3, 2.4, 3.2], "600 K": [2.6, 2.6, 2.6, 2.6], "900 K": [2.5, 2.5, 2.5, 2.4]}, "highest_power_factor_over_relaxation_time_1e10_W_per_m_K2_s": {"300 K": 6.3, "600 K": 11, "900 K": 12}, "doping_at_that_power_factor_per_cm3": {"300 K": 7e+20, "600 K": 6e+20, "900 K": 8e+20}, "seebeck_coefficient_at_that_power_factor_microvolt_per_K": {"300 K": 103, "600 K": 176, "900 K": 189}, "gap_of_these_bands_eV": 4.17}, "structure": {"cell": {"a": 7.462, "c": 11.124}, "sites": [["K", "4a", 0, 0, 0.25], ["K", "8h", 0.179, 0.679, 0], ["Zn", "4b", 0, 0.5, 0.25], ["H", "4c", 0, 0, 0], ["H", "16l", 0.125, 0.625, 0.3379]], "relaxed_in": "r²SCAN", "starting_structure": "a measured one, of the deuterated compound, from the Crystallography Open Database"}, "ground_state": {"method": "r²SCAN", "program": "dft", "energy_above_hull_meV_per_atom": 0, "magnetic_order": "none"}, "notes_on_the_results": {"notes": ["The bands have a gap of 4.17 eV, against a gap of 4.17 eV without spin–orbit coupling.", "Within 0.3 eV of their top, the valence bands have maxima at Γ (one valley), at the zone-boundary point k = (0, 0, 1) (one valley, 0.14 eV lower) and at a point near k = (0.18, 0, 0.68) (2 valleys, 0.28 eV lower). Here k is in the reciprocal axes of the conventional cell. Valleys with a barrier of under 15 meV between them count as one."]}, "run_times": {"this_property": ["r²SCAN+SOC single point with band energies, 3 runs (18 atoms, 3×3×3 k-mesh): from 7 s (bands at 18 k-points) to 26 s (bands at 58 k-points) on 16 vCPUs (Intel Xeon), summing to 54 s.", "BoltzTraP2, band interpolation and Boltzmann transport (18 atoms, 12 bands, 99 irreducible k-points): 4 s on 4 vCPUs (Intel Xeon).", "BoltzTraP2, band interpolation and search for valleys (18 atoms, 12 bands, 99 irreducible k-points): 2 s on 4 vCPUs (Intel Xeon).", "Together these used 15 vCPU-minutes."]}}